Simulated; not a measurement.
{"formula": "CuF2", "space_group": "Cmmm", "property": "magnetic ground state among collinear orders", "method": {"name": "r²SCAN+U (U = 3 eV on Cu)", "program": "dft", "known_error": "It can choose the wrong order, or give one to a crystal that really has none, and on three antiferromagnets of divalent Cu in our tests, r²SCAN with a U made the strongest coupling 1.3 to 1.9 times the measured one. Its competing phases and elements may have used any of our builds. Put on one zero, their energies agreed within 0.13 meV per atom in nine of ten, but about one magnetic run in fifty ended in another state."}, "notes": ["The moments are spins alone, and a site's is that within a sphere whose radius is about 0.4 of its atom's shortest bond.", "In our tests on five chlorides and bromides, the gap in r²SCAN with a U was up to 1.5 eV too narrow. We have tested no fluoride, whose gap may be several eV too narrow."], "caution": "Some of these results are doubtful; see the notes after them.", "structure": {"cell": {"a": 3.887, "b": 4.902, "c": 3.705}, "sites": [["Cu", "2a", 0, 0, 0], ["F", "2b", 0.5, 0, 0], ["F", "2d", 0, 0, 0.5]], "relaxed_in": "r²SCAN+U (U = 3 eV on Cu)", "starting_structure": "a calculated one from the Open Quantum Materials Database"}, "values": {"magnetic_order": "antiferromagnetic", "kind_of_order_is_decided_in_this_method": true, "net_moment_μB_per_formula_unit": 0.0, "site_moments_μB": {"Cu": [0.78, -0.78]}, "list_of_orders": [{"order": "the ground state's order (spins opposed in half of the Cu–Cu pairs at 3.11 Å, all at 3.71 Å, all at 3.93 Å, all at 4.81 Å and half at 4.84 Å)", "energy_meV_per_magnetic_atom": -80}, {"order": "spins opposed in half of the Cu–Cu pairs at 3.11 Å, all at 3.71 Å, all at 3.93 Å, none at 4.81 Å and half at 4.84 Å", "energy_meV_per_magnetic_atom": -80}, {"order": "spins opposed in all of the Cu–Cu pairs at 3.11 Å, all at 3.71 Å, none at 3.93 Å, none at 4.81 Å and none at 4.84 Å", "energy_meV_per_magnetic_atom": -52}, {"order": "spins opposed in none of the Cu–Cu pairs at 3.11 Å, all at 3.71 Å, none at 3.93 Å, none at 4.81 Å and all at 4.84 Å", "energy_meV_per_magnetic_atom": -52}, {"order": "parallel spins", "energy_meV_per_magnetic_atom": 0}]}, "ground_state": {"method": "r²SCAN+U", "program": "dft", "energy_above_hull_meV_per_atom": 104}, "notes_on_the_results": {"notes": ["By their coarse meshes of k-points, the list's energies can be several meV off.", "The crystal's relaxation began in space group P-1 with 3 atoms in the primitive cell, and ended within 0.03 Å of the higher symmetry of space group Cmmm.", "The crystal lies 104 meV per atom above another structure of this formula, a measured one (COD 1533167) in space group P2_1/c.", "Spins are opposed in half of the Cu–Cu pairs at 3.13 Å and in all at 3.70 Å. The spins form alternating (1 −1 1) layers, 2.4 Å apart. The pairs that F bridges at over 140° are Cu–F–Cu at 3.70 to 4.90 Å (180°), all opposed.", "This is the lowest state found from ten collinear starts. The list's distances and energies, per Cu, are from rougher runs with fewer k-points, on the structure relaxed from parallel spins. With the two compared states relaxed and with the full k-points, this state lies 83 meV per Cu below parallel spins. The list leaves out further states, from −34 up.", "The electrons with a U may settle in several states, and this is the lowest that a search found in this cell."]}}